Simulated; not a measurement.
{"formula": "Zr2NbAl2", "space_group": "P4/mbm", "property": "Bader charges", "method": {"name": "r²SCAN, with Bader's analysis of the density", "program": "our DFT code", "known_error": "In our tests on over 100 crystals, our DFT code's and VASP's mean charges of an element differed by 0.01 e in the median, and by about 0.3 e at most, in perchlorates, where our DFT code's match a calculation with all the electrons."}, "notes": ["A Bader charge is not an oxidation state: in a salt it's usually smaller, and in an alloy it also counts how the atoms share the space.", "Our own script averages the atoms' charges, and gives any maximum of the density on a bond between two like atoms of a non-metal or metalloid to those atoms.", "Electrons between the atoms, as in an electride, count as an atom's unless the density has a maximum there.", "The remaining notes are on the crystal's structure and ground state.", "r²SCAN can give a metal moments that are too large, or that the real one lacks, and can choose the wrong order."], "structure": {"cell": {"a": 7.266, "c": 3.711}, "sites": [["Zr", "4g", 0.1763, 0.6763, 0], ["Nb", "2b", 0, 0, 0.5], ["Al", "4h", 0.3752, 0.8752, 0.5]], "relaxed_in": "r²SCAN", "starting_structure": "a calculated one from the Alexandria database"}, "values": {"mean_charges_e": {"Zr": 1.12, "Nb": -0.09, "Al": -1.08}, "mean_basin_volumes_Å3": {"Zr": 16.8, "Nb": 23.3, "Al": 20.6}}, "ground_state": {"method": "r²SCAN", "program": "our DFT code", "energy_above_hull_meV_per_atom": 113, "magnetic_order": "antiferromagnetic"}, "run_times": {"this_property": ["Our DFT code, r²SCAN single point with Bader charges, 2 runs (20 atoms, 250 k-points, spin-polarised): 41 to 48 s each on 16 vCPUs."]}}